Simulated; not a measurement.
{"formula": "Y2ReC2", "space_group": "Pnma", "property": "relaxed structure and formation energy", "method": {"name": "r²SCAN", "program": "our DFT code", "known_error": "On alloys and other crystals with few anions or none in our tests, it missed measured formation enthalpies by 0.05 eV per atom and volumes by 1.5% on average. Its competing phases and elements may have used any of our builds. Put on one zero, their energies agreed within 0.13 meV per atom in nine of ten, but about one magnetic run in fifty ended in another state."}, "notes": ["A learned potential took the relaxation's first steps, and DFT finished it. No distortion of lower symmetry was looked for, except any that an order of spins or orbitals brings, so the crystal may be unstable against one.", "The values with spin–orbit coupling rest on a further run, with no atom moved. All the others leave it out. In our tests on six compounds, our DFT code and VASP differed by 0.01 eV per atom on average in the coupling's effect on the formation energy.", "The hull is built from a list of measured and predicted phases of these elements, in the same method. Most of those were relaxed by a learned potential and then loosely by DFT, which in a few left the potential's cell as it was.", "In our tests the cohesive energies of 22 transition metals missed by 0.4 eV per atom on average, and a compound carries its elements' errors in proportion.", "The states at the Fermi level are averaged over about 0.1 eV.", "A label such as Y1 counts that element's sites, in the structure's order.", "The formation energy is relative to hcp Y (ferromagnetic in r²SCAN, unlike the real metal; the moments lower that metal by about 40 meV per Y atom), hcp Re and graphite.", "Our list of phases has no other structure of this formula, so none was compared."], "values": {"formation_energy_eV_per_atom": -0.55, "energy_above_hull_meV_per_atom": 0, "cohesive_energy_eV_per_atom": 6.75, "band_gap_eV": 0.0, "states_at_fermi_level_per_eV_per_atom": 0.38, "unenhanced_sommerfeld_coefficient_mJ_per_K2_per_mol_of_atoms": 0.9, "density_g_per_cm3": 7.75, "volume_Å3_per_atom": 16.63, "magnetic_order": "none", "formation_energy_with_spin_orbit_eV_per_atom": -0.539, "band_gap_with_spin_orbit_eV": 0.0, "states_at_fermi_level_with_spin_orbit_per_eV_per_atom": 0.39, "dimensions_of_bonding": 3, "is_polar": false, "nearest_neighbours_Å": {"Re–C": 1.91, "Y–C": 2.5}, "neighbours": {"Y1": "4 C (1 at 2.52, 2 at 2.57 and 1 at 2.74 Å), 5 Re (2 at 3.16, 2 at 3.36 and 1 at 3.69 Å) and 8 Y at 3.35 to 3.69 Å", "Y2": "5 C at 2.50 to 2.58 Å, 4 Re (1 at 3.06, 1 at 3.11 and 2 at 3.25 Å) and 8 Y at 3.50 to 3.69 Å [1 more Re at 3.65 Å]", "Re": "3 C (1 at 1.91, 1 at 1.96 and 1 at 2.04 Å) and 8 Y at 3.06 to 3.36 Å [distorted ReC₃ trigonal plane]", "C1": "1 Re at 1.91 Å and 5 Y at 2.52 to 2.74 Å", "C2": "2 Re at 1.96 and 2.04 Å (172° apart) and 4 Y (1 at 2.50 and 3 at 2.57 Å)"}, "shortest_distances_of_other_pairs_Å": {"Re–Re": 3.99}, "lowest_mixture_of_other_formulas": [{"formula": "Y3ReC3", "space_group": "Cmcm", "share_of_atoms": 0.933, "formation_energy_eV_per_atom": -0.534, "structure_is_from": "Alexandria"}, {"formula": "Re", "share_of_atoms": 0.067}], "energy_above_that_mixture_meV_per_atom": -52}, "structure": {"cell": {"a": 6.571, "b": 5.117, "c": 9.889}, "sites": [["Y", "4c", 0.0334, 0.25, 0.2158], ["Y", "4c", 0.1802, 0.25, 0.5562], ["Re", "4c", 0.2224, 0.25, 0.8642], ["C", "4c", 0.3198, 0.25, 0.046], ["C", "4c", 0.4549, 0.25, 0.7407]], "relaxed_in": "r²SCAN", "before_relaxation": {"source": "a calculated one from the Materials Project", "space_group": "Pnma", "cell": {"a": 6.58, "b": 5.117, "c": 9.889}, "sites": [["Y", "4c", 0.0336, 0.25, 0.2152], ["Y", "4c", 0.1797, 0.25, 0.5566], ["Re", "4c", 0.2219, 0.25, 0.8646], ["C", "4c", 0.3208, 0.25, 0.0468], ["C", "4c", 0.4542, 0.25, 0.7407]]}}, "notes_on_the_results": {"notes": ["Through its 4 C, Y1 shares edges with 4 Y, and corners with 6 Y (Y–C–Y 79 to 169°) and 6 Re. Through its 5 C, Y2 shares edges with 6 Y and 2 Re, and corners with 6 Y (Y–C–Y 82 to 176°) and 3 Re. Through its 3 C, Re shares edges with 2 Y, and corners with 9 Y and 2 Re (Re–C–Re 172°).", "The relaxed crystal is itself among the listed phases, one from the Materials Project, and the Materials Project or the COD lists a sample in its space group.", "No lower state came from starting with parallel or opposed spins."]}, "run_times": {"relaxation_and_ground_state": ["Our DFT code, r²SCAN single point, 9 runs (20 atoms): from 16 s (108 k-points, light settings) to 3.1 min (108 k-points, spin-polarised, light settings) on 4 vCPUs, summing to 8.5 min.", "Our DFT code, r²SCAN single point, 2 runs (20 atoms, 108 k-points, spin-polarised, light settings): 15 to 30 s each on 16 vCPUs.", "Our DFT code, r²SCAN relaxation (20 atoms, 120 k-points, 6 steps): 20 s on 16 vCPUs (AMD EPYC).", "Our DFT code, r²SCAN single point with band energies (20 atoms, 140 k-points, bands at 150 k-points): 53 s on 4 vCPUs (AMD EPYC 9R45).", "Our DFT code, r²SCAN single point with density of states (20 atoms, 64 k-points, 512-point k-mesh for the density of states): 15 s on 16 vCPUs (AMD EPYC).", "Our DFT code, r²SCAN+SOC single point with density of states (20 atoms, 64 k-points, 512-point k-mesh for the density of states): 49 s on 16 vCPUs (AMD EPYC).", "Together these used 72 vCPU-minutes."]}}